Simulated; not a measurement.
{"formula": "YTiC2", "space_group": "P6_3/mmc", "property": "electric field gradients and quadrupole couplings", "method": {"name": "r²SCAN", "program": "dft", "known_error": "In our tests on 74 crystals, 83 quadrupole couplings of various elements lay typically 10% from the measured ones, and within 25% four times in five, though small ones can be far off."}, "notes": ["The gradients are for atoms at rest. Vzz is the tensor's principal value of largest size. A coupling is the size of eQVzz/h, for the isotope's tabulated quadrupole moment Q (Stone, IAEA, INDC(NDS)-0833, 2021)."], "caution": "Some of these results are doubtful; see the notes after them.", "structure": {"cell": {"a": 3.485, "c": 9.81}, "sites": [["Y", "2a", 0, 0, 0], ["Ti", "2c", "1/3", "2/3", 0.25], ["C", "4f", "1/3", "2/3", 0.6682]], "relaxed_in": "r²SCAN", "starting_structure": "a calculated one from the Open Quantum Materials Database"}, "values": {"sites": {"Y": {"Vzz_1e21_V_per_m2": -3.37, "asymmetry": 0.0}, "Ti": {"Vzz_1e21_V_per_m2": -4.57, "asymmetry": 0.0, "Vzz_axis": "along c", "isotope": "49Ti", "quadrupole_coupling_size_MHz": 27.3, "highest_NQR_line_MHz": 5.85}, "C": {"Vzz_1e21_V_per_m2": 2.1, "asymmetry": 0.0}}}, "ground_state": {"method": "r²SCAN", "program": "dft", "energy_above_hull_meV_per_atom": 68, "magnetic_order": "none"}, "notes_on_the_results": {"notes": ["At Y and C, a coarser mesh of k-points may change the gradient by up to a quarter, or by 0.04 × 10²¹ V/m² where it is small."]}, "run_times": {"this_property": ["r²SCAN single point with electric field gradients (8 atoms, 4,761 k-points): 8 s on 16 vCPUs (AMD EPYC).", "r²SCAN single point with electric field gradients (8 atoms, 2,268 k-points): 14 s on 4 vCPUs (AMD EPYC).", "Together these used 3.1 vCPU-minutes."]}}